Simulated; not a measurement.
{"formula": "Y6ZnGe2S14", "space_group": "P3", "property": "refractive index and optical absorption", "method": {"name": "r²SCAN by independent particles, moved to HSE06's gap, without excitons, local fields, phonons or spin–orbit coupling", "program": "dft", "known_error": "In our tests on 54 crystals with direct gaps over 1.2 eV, it missed the refractive index measured below the gap by 3% on average, while Abbe numbers were about a quarter too high, and absorption near the edge was often only half the measured."}, "notes": ["The onsets share the error of HSE06's gap. In our tests on 150 semiconductors to which it gave 1 to 4 eV, HSE06 missed the measured gap by 0.3 eV on average, and was up to about 1 eV too narrow in ionic ones.", "Coordinates of k are in the reciprocal axes of the conventional cell.", "The remaining notes are on the crystal's structure and ground state.", "The gap in r²SCAN is typically 20 to 30% too narrow, by our tests."], "structure": {"cell": {"a": 9.746, "c": 5.917}, "sites": [["Y", "3d", 0.1428, 0.3592, 0], ["Y", "3d", 0.3591, 0.2178, 0.5086], ["Zn", "1a", 0, 0, 0.2921], ["Ge", "1b", "1/3", "2/3", 0.4222], ["Ge", "1c", "2/3", "1/3", 0.9335], ["S", "1b", "1/3", "2/3", 0.7943], ["S", "1c", "2/3", "1/3", 0.3043], ["S", "3d", 0.1015, 0.251, 0.5592], ["S", "3d", 0.0963, 0.5727, 0.2647], ["S", "3d", 0.2483, 0.1457, 0.0785], ["S", "3d", 0.5227, 0.0965, 0.7744]], "relaxed_in": "r²SCAN", "starting_structure": "a calculated one from the Materials Project"}, "values": {"refractive_index_at_long_wavelengths": 2.56, "electronic_permittivity": 6.55, "refractive_index_at_589_nm": 2.71, "refractive_index_at_589_nm_by_polarisation": {"across c": 2.69, "along c": 2.73}, "birefringence_at_long_wavelengths": 0.035, "birefringence_at_589_nm": 0.042, "abbe_number": 14, "onset_of_direct_absorption_at_1_per_μm_eV": 3.24, "onset_above_band_gap_eV": 0.2, "onset_of_direct_absorption_at_10_per_μm_eV": 3.8, "direct_absorption_at_589_nm_per_μm": 0, "efficiency_of_an_ideal_solar_cell_0.5_μm_thick_by_direct_absorption_percent": 2.7}, "ground_state": {"method": "r²SCAN", "program": "dft", "energy_above_hull_meV_per_atom": 11, "magnetic_order": "none"}, "notes_on_the_results": {"notes": ["Every transition is moved up by 0.61 eV, which makes the least direct gap 3.04 eV, as in HSE06. That is also its band gap.", "The transition across r²SCAN's least direct gap, at a point near k = (0, 0, 0.36), is weak: its Kane energy 2|p|²/m is 0.09 eV, as a mean over polarisations (0.14 across c and 0.00 along c). The first transition at that point whose mean Kane energy is 1 eV or more lies 1.23 eV higher.", "Some polarisation reaches 1 per μm at 3.20 eV, and at 3.35 eV all of them do, a spread of 0.16 eV. By axis, it is first reached at 3.20 eV across c and 3.35 eV along c.", "Up to 10 eV, the mean ε₂, smoothed, has a peak of 11 at 5.8 eV.", "Sunlight (AM1.5G) offers 1.6 mA/cm² above the band gap of 3.04 eV, of which a film 500 nm thick on a mirror, with no reflection at its front, absorbs 1.1. With only the radiative loss of a perfect absorber with that gap, a film's efficiency would be 2.7%."]}, "run_times": {"this_property": ["HSE06 single point with band energies (23 atoms, 24 k-points, bands at 3 k-points): 77 s on 16 vCPUs (AMD EPYC).", "r²SCAN single point with independent-particle optics, 2 runs (23 atoms, 36 k-points): 79 s (1 k-point for the optics, 68 empty bands) and 13 min (122 empty bands) on 4 vCPUs (AMD EPYC).", "Together these used 77 vCPU-minutes."]}}